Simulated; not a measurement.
{"series": "Exchange of hydroxide, oxide or water for Br⁻, and a proton, to give M(V) with 1 × bromide, at a net charge of 0", "what_changes": "the element M", "about": "These values are gathered from the members' own records, and the series may have further members that aren't given here. A pair of members is compared in the methods that have both. The methods disagree on it if two put it in opposite orders, each by more than any stated margin, and it's otherwise too close to tell if one is within that margin. Signs are counted likewise. A percentage is null where the mean size is within the margin. Agreement between methods doesn't show that they're right.", "quantities": [{"quantity": "log₁₀ K of exchange, with 12 outer waters", "methods_and_checks": ["Single points in def2-TZVPD and SMD water, with any CCSD(T) in a local approximation (DLPNO) and near its basis limit, on B3LYP-D4's structures and vibrations of the lowest forms that a learned potential proposed, at 25 °C. Any CCSD(T) has ωB97M-V's outer waters. All methods share their arrangements, which scatter by about 6 kJ/mol a solute, so small differences between members may be chance. We found too few measured constants of this sort to check it. As a rough guide, this is the check of our binding constants. Against 553 binding constants that were measured, or follow from measured constants, ωB97M-V's values with 12 outer waters were 2.5 powers of ten off on average (50% of their mean size), with a mean error of +1.8.", "The local approximation can err more for a metal's oxo ions than for other species. On seven such reactions it was within 0.04 eV of canonical CCSD(T) for four, and off by 1.0, 2.2 and 2.3 powers of ten for the rest, the last being for HMnO₄'s pKa with no outer waters, which it puts at −2.0 against the canonical −4.3 (about 50% off)."], "members": [{"member": "Nb", "note": "[NbO(OH)₃(H₂O)₂] + Br⁻ + H⁺ ⇌ [NbOBr(OH)₂(H₂O)₂] + H₂O.", "ωB97M-V": -0.7, "PBE0-D3(BJ)": -1.0, "r²SCAN-D4": -2.7, "CCSD(T)": 1.3}, {"member": "Ta", "note": "[TaO(OH)₃(H₂O)₂] + Br⁻ + H⁺ ⇌ [TaBr(OH)₄(H₂O)] + H₂O.", "ωB97M-V": -3.8, "PBE0-D3(BJ)": -4.0, "r²SCAN-D4": -5.0}]}, {"quantity": "log₁₀ K of exchange, with no outer waters", "methods_and_checks": ["Single points in def2-TZVPD and SMD water, with any CCSD(T) in a local approximation (DLPNO) and near its basis limit, on B3LYP-D4's structures and vibrations of the lowest forms that a learned potential proposed, at 25 °C. Each species' form was chosen by ωB97M-V, allowing for outer waters, and so needn't be its lowest without them, or in another method. We found too few measured constants of this sort to check it. As a rough guide, this is the check of our binding constants. Against 553 binding constants that were measured, or follow from measured constants, ωB97M-V's values with no outer waters were 9.3 powers of ten off on average (185% of their mean size), with a mean error of +9.3.", "The local approximation can err more for a metal's oxo ions than for other species. On seven such reactions it was within 0.04 eV of canonical CCSD(T) for four, and off by 1.0, 2.2 and 2.3 powers of ten for the rest, the last being for HMnO₄'s pKa with no outer waters, which it puts at −2.0 against the canonical −4.3 (about 50% off)."], "members": [{"member": "Nb", "note": "[NbO(OH)₃(H₂O)₂] + Br⁻ + H⁺ ⇌ [NbOBr(OH)₂(H₂O)₂] + H₂O.", "ωB97M-V": 2.8, "PBE0-D3(BJ)": 6.2, "r²SCAN-D4": 4.4, "LC-ωPBE-D3(BJ)": 6.2, "CCSD(T)": 6.4}, {"member": "Ta", "note": "[TaO(OH)₃(H₂O)₂] + Br⁻ + H⁺ ⇌ [TaBr(OH)₄(H₂O)] + H₂O.", "ωB97M-V": 3.5, "r²SCAN-D4": 5.4, "LC-ωPBE-D3(BJ)": 7.3}]}, {"quantity": "the product's shortest bond from the centre to that ligand, in Å", "methods_and_checks": ["B3LYP-D4 in C-PCM water, with no outer waters. Each species' form was chosen by ωB97M-V, allowing for outer waters, and so needn't be its lowest without them, or in another method."], "members": [{"member": "Nb", "note": "In [NbOBr(OH)₂(H₂O)₂].", "B3LYP-D4": 2.672}, {"member": "Ta", "note": "In [TaBr(OH)₄(H₂O)].", "B3LYP-D4": 2.742}]}]}